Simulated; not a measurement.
{"series": "Monolayers with Pt as an interstitial", "what_changes": "the host", "about": "These values are gathered from the members' own records, and the series may have further members that aren't given here. A pair of members is compared in the methods that have both. The methods disagree on it if two put it in opposite orders, each by more than any stated margin, and it's otherwise too close to tell if one is within that margin. Signs are counted likewise. A percentage is null where the mean size is within the margin. Agreement between methods doesn't show that they're right.", "quantities": [{"quantity": "the neutral defect's formation energy, with every element from its own phase, in eV", "methods_and_checks": ["Plane-wave DFT, of single defects or pairs in free-standing monolayers, in cells of 72 to 252 sites at Γ, with no spin–orbit coupling. Each charge's lowest shape and spin was searched for, and charged cells are corrected to a lone defect. HSE06, r²SCAN+rVV10 and rev-vdW-DF2 are relaxed on their own lattices. The screened hybrid, whose exact exchange follows the sheet's screening, is a single point on HSE06's structure. X_Y is X on a site of Y, v a vacancy, ad an adatom and i an interstitial. The levels missed their lab check, by about 15% of the gap against 12 that were measured on substrates, and ordered those no better than chance. HSE06's type of doping was right in 24 of 26 cases. No formation energy was checked against a measurement."], "members": [{"member": "Pt_i in MoS₂", "note": "Its reservoir is a metal that HSE06 suits poorly. At the charge 0 the same atoms were 4.6 eV lower as another defect, in HSE06, which isn't counted.", "HSE06": 7.16, "r²SCAN+rVV10": 7.24, "rev-vdW-DF2": 7.21}, {"member": "Pt_i in WSe₂", "note": "Its reservoir is a metal that HSE06 suits poorly. At the charge 0 the same atoms were 1.4 eV lower as another defect, in HSE06, which isn't counted.", "HSE06": 4.3, "r²SCAN+rVV10": 4.41, "rev-vdW-DF2": 4.21}, {"member": "Pt_i in MoSe₂", "note": "Its reservoir is a metal that HSE06 suits poorly. At the charge 0 the same atoms were 2.2 eV lower as another defect, in HSE06, which isn't counted.", "HSE06": 4.91, "r²SCAN+rVV10": 5.01, "rev-vdW-DF2": 4.98}, {"member": "Pt_i in MoTe₂", "note": "Its reservoir is a metal that HSE06 suits poorly.", "r²SCAN+rVV10": 1.94, "rev-vdW-DF2": 1.95}, {"member": "Pt_i in InSe", "note": "Its reservoir is a metal that HSE06 suits poorly.", "HSE06": 0.07, "r²SCAN+rVV10": 0.42, "rev-vdW-DF2": 0.46}, {"member": "Pt_i in PtSe₂", "note": "Its reservoir is a metal that HSE06 suits poorly. At the charge 0 the same atoms were 0.5 eV lower as another defect, in HSE06, which isn't counted.", "HSE06": 2.76, "r²SCAN+rVV10": 2.94, "rev-vdW-DF2": 2.74}, {"member": "Pt_i in PtS₂", "note": "Its reservoir is a metal that HSE06 suits poorly. At the charge 0 the same atoms were 0.6 eV lower as another defect, in HSE06, which isn't counted.", "HSE06": 2.81, "r²SCAN+rVV10": 2.9, "rev-vdW-DF2": 2.75}, {"member": "Pt_i in SnS₂", "note": "Its reservoir is a metal that HSE06 suits poorly. At the charge 0 the same atoms were 0.9 eV lower as another defect, in HSE06, which isn't counted.", "HSE06": 1.56, "r²SCAN+rVV10": 2.02}]}, {"quantity": "the (+1/0) level, in eV above the middle of each method's own gap"}, {"quantity": "the (0/-1) level, in eV above the middle of each method's own gap"}]}